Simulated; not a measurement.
{"formula": "Ca8Pd2Cu", "space_group": "Cm", "property": "electric field gradients and quadrupole couplings", "method": {"name": "r²SCAN", "program": "our DFT code", "known_error": "In our tests on 74 crystals, 83 quadrupole couplings of various elements lay typically 10% from the measured ones, and within 25% four times in five, though small ones can be far off."}, "notes": ["The gradients are for atoms at rest. Vzz is the tensor's principal value of largest size. A coupling is the size of eQVzz/h, for the isotope's tabulated quadrupole moment Q (Stone, IAEA, INDC(NDS)-0833, 2021). A site's number counts its element's sites in the structure's order.", "The gradient at Pd is what is left of large parts that cancel. In our repeats of gradients over 0.3 × 10²¹ V/m² that passed our other checks, our DFT code's and VASP's sizes differed by over a quarter at 3 of 36 sites of Pd and 12 of 55 of Pt."], "caution": "Some of these results are doubtful; see the notes after them.", "values": {"sites": {"Ca1": {"Vzz_1e21_V_per_m2": 1.28, "asymmetry": 0.74, "isotope": "43Ca", "quadrupole_coupling_size_MHz": 1.26, "highest_NQR_line_MHz": 0.254}, "Ca2": {"Vzz_1e21_V_per_m2": 2.22, "asymmetry": 0.02, "isotope": "43Ca", "quadrupole_coupling_size_MHz": 2.19, "highest_NQR_line_MHz": 0.469}, "Ca3": {"Vzz_1e21_V_per_m2": -2.25, "asymmetry": 0.74, "isotope": "43Ca", "quadrupole_coupling_size_MHz": 2.22, "highest_NQR_line_MHz": 0.448}, "Ca4": {"Vzz_1e21_V_per_m2": -1.35, "asymmetry": 0.84, "isotope": "43Ca", "quadrupole_coupling_size_MHz": 1.33, "highest_NQR_line_MHz": 0.263}, "Ca5": {"Vzz_1e21_V_per_m2": 2.81, "asymmetry": 0.34, "isotope": "43Ca", "quadrupole_coupling_size_MHz": 2.78, "highest_NQR_line_MHz": 0.588}, "Pd": {"Vzz_1e21_V_per_m2": -7.33, "asymmetry": 0.43, "isotope": "105Pd", "quadrupole_coupling_size_MHz": 117, "highest_NQR_line_MHz": 33.9}, "Cu": {"Vzz_1e21_V_per_m2": 1.29, "asymmetry": 0.95, "Vzz_axis": "along b", "isotope": "63Cu", "quadrupole_coupling_size_MHz": 6.88, "highest_NQR_line_MHz": 3.92}}}, "structure": {"cell": {"a": 8.804, "b": 13.093, "c": 6.279, "beta": 107.58}, "sites": [["Ca", "2a", 0, 0, 0], ["Ca", "2a", 0.2735, 0, 0.6143], ["Ca", "4b", 0.1316, 0.2827, 0.7985], ["Ca", "4b", 0.3412, 0.3677, 0.3916], ["Ca", "4b", 0.4292, 0.1337, 0.1961], ["Pd", "4b", 0.1403, 0.1866, 0.313], ["Cu", "2a", 0.6343, 0, 0.9915]], "relaxed_in": "r²SCAN", "starting_structure": "a calculated one from the Alexandria database"}, "ground_state": {"method": "r²SCAN", "program": "our DFT code", "energy_above_hull_meV_per_atom": 88, "magnetic_order": "none"}, "notes_on_the_results": {"notes": ["By Löwdin's projections, Cu's d orbitals hold 9.79 electrons, and dxy + dx²−y² − (dxz + dyz)/2 − dz² is +0.01, with z along the axis of Vzz. These counts move charge from anions to cations, so they compare only between sites with like neighbours, and to about 0.03 electron. A positive imbalance makes Vzz more positive, but uneven p orbitals, which aren't counted, often outweigh it.", "At Ca1, Ca2, Ca3, Ca4, Ca5 and Pd, a coarser mesh of k-points may change the gradient by up to a quarter, or by 0.04 × 10²¹ V/m² where it is small.", "Where the asymmetry is near 1, Vzz's sign and axis say little."]}, "run_times": {"this_property": ["Our DFT code, r²SCAN single point with electric field gradients, 2 runs (11 atoms): 18 s (270 k-points) and 32 s (576 k-points) on 16 vCPUs (AMD EPYC).", "Our DFT code, r²SCAN single point (11 atoms, 270 k-points): 22 s on 16 vCPUs (AMD EPYC).", "Together these used 19 vCPU-minutes."]}}